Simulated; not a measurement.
{"series": "AlN with n Y on cation sites, in a cell of 48 formula units, as a film at +2% strain", "what_changes": "the number n", "about": "These values are gathered from the members' own records, and the series may have further members that aren't given here. A pair of members is compared in the methods that have both. The methods disagree on it if two put it in opposite orders, each by more than any stated margin, and it's otherwise too close to tell if one is within that margin. Signs are counted likewise. A percentage is null where the mean size is within the margin. Agreement between methods doesn't show that they're right.", "quantities": [{"quantity": "the wurtzite phase's gap, in eV", "methods_and_checks": ["DFT, from structures that the learned potential PET-MAD proposed. Each semilocal functional has its own relaxations, and any other method is a single point on those of r²SCAN+rVV10. A film is a bulk cell, strained from its own composition's stress-free wurtzite phase. The gap counts a defect's level. The nearest checks against measurements follow. The HSE06 gap, against AlScN, AlBN, AlYN and ZnMgO films: 12% off on 13 values (mark 10%); the changes are 39% off; 7 of 8 go the right way. This missed our marks."], "members": [{"member": "n = 0 (Al48N48)", "r²SCAN+rVV10": 4.47, "r²SCAN": 4.48, "PBEsol": 3.7, "LDA": 4.0, "HSE06": 5.2, "G₀W₀@r²SCAN": 5.96}, {"member": "n = 4 (Al44Y4N48)", "r²SCAN+rVV10": 4.04, "r²SCAN": 4.05, "PBEsol": 3.36, "LDA": 3.61, "HSE06": 4.78}, {"member": "n = 8 (Al40Y8N48)", "r²SCAN+rVV10": 3.73, "r²SCAN": 3.75, "PBEsol": 3.1, "LDA": 3.28, "HSE06": 4.45}, {"member": "n = 16 (Al32Y16N48)", "r²SCAN+rVV10": 2.99, "r²SCAN": 3.03, "PBEsol": 2.55, "LDA": 2.51, "HSE06": 3.77}], "agreement": {"margin": 0.03, "all methods": {"on_each_member's_sign": {"agree": 4, "disagree": 0}, "on_each_pair's_order": {"agree": 6, "disagree": 0}}, "r²SCAN against r²SCAN+rVV10": {"on_each_member's_sign": {"agree": 4, "disagree": 0}, "on_each_pair's_order": {"agree": 6, "disagree": 0}, "mean_difference": 0.02, "mean_absolute_difference_as_percent_of_the_mean_size": 0.5, "mean_absolute_difference_in_changes_between_members_as_percent_of_their_mean_size": 2.1}, "PBEsol against r²SCAN+rVV10": {"on_each_member's_sign": {"agree": 4, "disagree": 0}, "on_each_pair's_order": {"agree": 6, "disagree": 0}, "mean_difference": -0.63, "mean_absolute_difference_as_percent_of_the_mean_size": 16.5, "mean_absolute_difference_in_changes_between_members_as_percent_of_their_mean_size": 21.9}, "LDA against r²SCAN+rVV10": {"on_each_member's_sign": {"agree": 4, "disagree": 0}, "on_each_pair's_order": {"agree": 6, "disagree": 0}, "mean_difference": -0.458, "mean_absolute_difference_as_percent_of_the_mean_size": 12.0, "mean_absolute_difference_in_changes_between_members_as_percent_of_their_mean_size": 3.6}, "HSE06 against r²SCAN+rVV10": {"on_each_member's_sign": {"agree": 4, "disagree": 0}, "on_each_pair's_order": {"agree": 6, "disagree": 0}, "mean_difference": 0.743, "mean_absolute_difference_as_percent_of_the_mean_size": 19.5, "mean_absolute_difference_in_changes_between_members_as_percent_of_their_mean_size": 4.0}}}, {"quantity": "the barrier to uniform reversal by the layered hexagonal structure, in meV per formula unit", "methods_and_checks": ["DFT, from structures that the learned potential PET-MAD proposed. Each semilocal functional has its own relaxations, and any other method is a single point on those of r²SCAN+rVV10. A film is a bulk cell, strained from its own composition's stress-free wurtzite phase. A barrier is its top over the starting state, so it leaves out the larger climb from any lower structure on the way. Barriers have no measured values. The nearest checks against measurements follow, for r²SCAN+rVV10. The steepest slope of a uniform reversal's energy against its polarisation, in stress-free cells, against alloy films' coercive fields: 4.0 times as large on 9 values (mark 50%). This missed our marks. In clamped AlScN it's 6 times. Films switch by nuclei and moving walls. That slope's relative changes, against those of coercive fields: the changes are 39% off; 12 of 14 go the right way. This met our marks."], "members": [{"member": "n = 0 (Al48N48)", "r²SCAN+rVV10": 282.4, "r²SCAN": 290.3, "PBEsol": 250.1, "LDA": 252.0, "HSE06": 280.7, "RPA@r²SCAN": 287.3}, {"member": "n = 4 (Al44Y4N48)", "r²SCAN+rVV10": 270.4, "r²SCAN": 277.2, "PBEsol": 232.3, "LDA": 234.8, "HSE06": 266.0}, {"member": "n = 8 (Al40Y8N48)", "r²SCAN+rVV10": 277.3, "r²SCAN": 283.3, "PBEsol": 235.0, "LDA": 238.9, "HSE06": 270.9}, {"member": "n = 16 (Al32Y16N48)", "r²SCAN+rVV10": 235.3, "r²SCAN": 239.4, "PBEsol": 196.9, "LDA": 201.6, "HSE06": 228.8}], "agreement": {"margin": 2.0, "all methods": {"on_each_member's_sign": {"agree": 4, "disagree": 0}, "on_each_pair's_order": {"agree": 6, "disagree": 0}}, "r²SCAN against r²SCAN+rVV10": {"on_each_member's_sign": {"agree": 4, "disagree": 0}, "on_each_pair's_order": {"agree": 6, "disagree": 0}, "mean_difference": 6.2, "mean_absolute_difference_as_percent_of_the_mean_size": 2.3, "mean_absolute_difference_in_changes_between_members_as_percent_of_their_mean_size": 8.2}, "PBEsol against r²SCAN+rVV10": {"on_each_member's_sign": {"agree": 4, "disagree": 0}, "on_each_pair's_order": {"agree": 6, "disagree": 0}, "mean_difference": -37.8, "mean_absolute_difference_as_percent_of_the_mean_size": 14.2, "mean_absolute_difference_in_changes_between_members_as_percent_of_their_mean_size": 20.4}, "LDA against r²SCAN+rVV10": {"on_each_member's_sign": {"agree": 4, "disagree": 0}, "on_each_pair's_order": {"agree": 6, "disagree": 0}, "mean_difference": -34.5, "mean_absolute_difference_as_percent_of_the_mean_size": 13.0, "mean_absolute_difference_in_changes_between_members_as_percent_of_their_mean_size": 17.5}, "HSE06 against r²SCAN+rVV10": {"on_each_member's_sign": {"agree": 4, "disagree": 0}, "on_each_pair's_order": {"agree": 6, "disagree": 0}, "mean_difference": -4.75, "mean_absolute_difference_as_percent_of_the_mean_size": 1.8, "mean_absolute_difference_in_changes_between_members_as_percent_of_their_mean_size": 11.1}}}, {"quantity": "the barrier on the lowest free path found, in meV per formula unit", "methods_and_checks": ["DFT, from structures that the learned potential PET-MAD proposed. Each semilocal functional has its own relaxations, and any other method is a single point on those of r²SCAN+rVV10. A film is a bulk cell, strained from its own composition's stress-free wurtzite phase. A barrier is its top over the starting state, so it leaves out the larger climb from any lower structure on the way. On a free path the rows of atoms needn't reverse in step, so its barrier depends on the cell's size. The main method is r²SCAN+rVV10. The other methods have only the saddle that is highest in the main one. Barriers have no measured values. The nearest checks against measurements follow, for r²SCAN+rVV10. The steepest slope of a uniform reversal's energy against its polarisation, in stress-free cells, against alloy films' coercive fields: 4.0 times as large on 9 values (mark 50%). This missed our marks. In clamped AlScN it's 6 times. Films switch by nuclei and moving walls. That slope's relative changes, against those of coercive fields: the changes are 39% off; 12 of 14 go the right way. This met our marks."], "members": [{"member": "n = 0 (Al48N48)", "r²SCAN+rVV10": 86.8, "r²SCAN": 83.9, "PBEsol": 84.0, "LDA": 87.0, "HSE06": 84.4}, {"member": "n = 4 (Al44Y4N48)", "r²SCAN+rVV10": 65.1, "r²SCAN": 62.2, "PBEsol": 63.2, "LDA": 65.7, "HSE06": 62.3}, {"member": "n = 8 (Al40Y8N48)", "r²SCAN+rVV10": 59.0, "r²SCAN": 56.7, "PBEsol": 56.2, "LDA": 58.4, "HSE06": 56.5}, {"member": "n = 16 (Al32Y16N48)", "r²SCAN+rVV10": 34.5, "r²SCAN": 30.3, "PBEsol": 36.4, "LDA": 39.0, "HSE06": 29.5}], "agreement": {"margin": 2.0, "all methods": {"on_each_member's_sign": {"agree": 4, "disagree": 0}, "on_each_pair's_order": {"agree": 6, "disagree": 0}}, "r²SCAN against r²SCAN+rVV10": {"on_each_member's_sign": {"agree": 4, "disagree": 0}, "on_each_pair's_order": {"agree": 6, "disagree": 0}, "mean_difference": -3.07, "mean_absolute_difference_as_percent_of_the_mean_size": 5.0, "mean_absolute_difference_in_changes_between_members_as_percent_of_their_mean_size": 3.5}, "PBEsol against r²SCAN+rVV10": {"on_each_member's_sign": {"agree": 4, "disagree": 0}, "on_each_pair's_order": {"agree": 6, "disagree": 0}, "mean_difference": -1.4, "mean_absolute_difference_as_percent_of_the_mean_size": 3.8, "mean_absolute_difference_in_changes_between_members_as_percent_of_their_mean_size": 9.2}, "LDA against r²SCAN+rVV10": {"on_each_member's_sign": {"agree": 4, "disagree": 0}, "on_each_pair's_order": {"agree": 6, "disagree": 0}, "mean_difference": 1.18, "mean_absolute_difference_as_percent_of_the_mean_size": 2.4, "mean_absolute_difference_in_changes_between_members_as_percent_of_their_mean_size": 9.6}, "HSE06 against r²SCAN+rVV10": {"on_each_member's_sign": {"agree": 4, "disagree": 0}, "on_each_pair's_order": {"agree": 6, "disagree": 0}, "mean_difference": -3.17, "mean_absolute_difference_as_percent_of_the_mean_size": 5.2, "mean_absolute_difference_in_changes_between_members_as_percent_of_their_mean_size": 5.0}}}, {"quantity": "the polarisation that reverses by the layered hexagonal structure, in μC/cm²", "methods_and_checks": ["DFT, from structures that the learned potential PET-MAD proposed. Each semilocal functional has its own relaxations, and any other method is a single point on those of r²SCAN+rVV10. A film is a bulk cell, strained from its own composition's stress-free wurtzite phase. The nearest checks against measurements follow, for r²SCAN+rVV10. The polarisation, against the remanent one of AlScN, AlBN, AlYN, AlGdN, GaScN and ZnMgO films: 7% off on 15 values (mark 10%); the changes are 37% off; 6 of 6 go the right way. This met our marks."], "members": [{"member": "n = 0 (Al48N48)", "r²SCAN+rVV10": 125.6, "r²SCAN": 125.4, "PBEsol": 124.0, "LDA": 126.0}, {"member": "n = 4 (Al44Y4N48)", "r²SCAN+rVV10": 116.9, "r²SCAN": 117.0, "PBEsol": 115.2, "LDA": 116.8}, {"member": "n = 8 (Al40Y8N48)", "r²SCAN+rVV10": 109.7, "r²SCAN": 109.8, "PBEsol": 107.9, "LDA": 109.3}, {"member": "n = 16 (Al32Y16N48)", "r²SCAN+rVV10": 94.1, "r²SCAN": 94.5, "PBEsol": 92.0, "LDA": 92.9}], "agreement": {"margin": 0.3, "all methods": {"on_each_member's_sign": {"agree": 4, "disagree": 0}, "on_each_pair's_order": {"agree": 6, "disagree": 0}}, "r²SCAN against r²SCAN+rVV10": {"on_each_member's_sign": {"agree": 4, "disagree": 0}, "on_each_pair's_order": {"agree": 6, "disagree": 0}, "mean_difference": 0.1, "mean_absolute_difference_as_percent_of_the_mean_size": 0.2, "mean_absolute_difference_in_changes_between_members_as_percent_of_their_mean_size": 1.8}, "PBEsol against r²SCAN+rVV10": {"on_each_member's_sign": {"agree": 4, "disagree": 0}, "on_each_pair's_order": {"agree": 6, "disagree": 0}, "mean_difference": -1.8, "mean_absolute_difference_as_percent_of_the_mean_size": 1.6, "mean_absolute_difference_in_changes_between_members_as_percent_of_their_mean_size": 1.6}, "LDA against r²SCAN+rVV10": {"on_each_member's_sign": {"agree": 4, "disagree": 0}, "on_each_pair's_order": {"agree": 6, "disagree": 0}, "mean_difference": -0.325, "mean_absolute_difference_as_percent_of_the_mean_size": 0.5, "mean_absolute_difference_in_changes_between_members_as_percent_of_their_mean_size": 5.0}}}]}